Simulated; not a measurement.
{"formula": "Sc2RuIn", "space_group": "P4/mmm", "property": "surface energy and work function", "of": {"face": "(1 0 1)", "termination": "half a plane of In, with Sc at 0.63 Å beneath it as cut"}, "method": {"name": "r²SCAN on a slab", "program": "dft", "known_error": "In our r²SCAN tests, work functions were 0.2 eV too low on average and up to 0.7 (37 faces of 16 crystals), and five elements' mean surface energies within 21% of measurement; compounds' are untested."}, "notes": ["The surface stress is rough: in our test on one face of a metal, it went from 0.8 to 1.9 N/m with the mesh and the thickness.", "The cut leaves half of one plane on each side, and a face that ends in a whole plane can have very different values.", "The cut breaks 15.5 Sc–In (3.10 Å), 15.5 Sc–Ru (2.78 Å), 11.6 Sc–Sc (3.01 to 3.30 Å) and 3.9 In–In (3.30 Å) bonds per nm², for the two new faces together.", "The slab is bare and stoichiometric. A learned potential (PET-OMat) chose its cut and starting positions, from which r²SCAN relaxed it. A reconstruction may have been missed, and no other thickness was tried."], "structure": {"cell": {"a": 3.297, "c": 7.112}, "sites": [["Sc", "2g", 0, 0, 0.2118], ["Ru", "1c", 0.5, 0.5, 0], ["In", "1d", 0.5, 0.5, 0.5]], "relaxed_in": "r²SCAN", "starting_structure": "a measured one from the Crystallography Open Database", "slab": {"atoms": 40, "thickness_A": 15.0, "surface_cell": {"a": 3.3, "b": 15.68, "gamma": 90.0}}}, "values": {"surface_energy_J_per_m2": 1.72, "work_function_eV": 3.5, "tensile_surface_stress_averaged_over_directions_N_per_m": 2.0, "outer_atoms_move_out_from_slab_middle_A": {"In": -0.05}}, "ground_state": {"method": "r²SCAN", "program": "dft", "energy_above_hull_meV_per_atom": 0, "magnetic_order": "none"}, "notes_on_the_results": {"notes": ["Another cut of this face gives 1.78 J/m², as the mean of its two sides.", "Another cut of this face gives 1.64 J/m²."]}, "run_times": {"this_property": ["The learned potential PET-OMat, first guess at the structure, which DFT may not use (4 atoms): 11 s on 4 vCPUs (AMD EPYC).", "The learned potential PET-OMat, screening and relaxations of candidate slabs, 3 runs (at most 112 atoms): from 24 s (1 face) to 89 s (14 faces) on 16 vCPUs, summing to 2.4 min.", "r²SCAN relaxation in a fixed cell (8 atoms, 121 k-points, cell with vacuum, 4 steps): 23 s on 4 vCPUs (AMD EPYC).", "r²SCAN relaxation in a fixed cell, 5 runs (cell with vacuum): from 31 s (20 atoms, 66 k-points, 4 steps) to 85 s (40 atoms, 33 k-points, 7 steps) on 16 vCPUs (AMD EPYC), summing to 4.9 min.", "r²SCAN single point, 6 runs: from 12 s (4 atoms, 2,890 k-points) to 50 s (8 atoms, 1,496 k-points) on 4 vCPUs (AMD EPYC), summing to 2.9 min.", "r²SCAN single point, 6 runs: from 15 s (8 atoms, 1,386 k-points) to 70 s (40 atoms, 68 k-points, cell with vacuum) on 16 vCPUs (AMD EPYC), summing to 4.6 min.", "Together these used 3.4 vCPU-hours.", "These runs were for 6 cuts of its faces together."]}}